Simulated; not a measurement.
{"formula": "Rb3Sb", "space_group": "P6_3/mmc", "property": "point defect", "of": {"defect": "Sb vacancy"}, "method": {"name": "HSE06 supercell at one k-point, with the atoms held where r²SCAN+rVV10 left them after a search in PBEsol, and corrected for its size", "program": "VASP 6.6.1, with our DFT code for the band gap and the permittivities, and pydefect 0.10.1 for the correction", "known_error": "Seven anion vacancies' levels were 0.5 eV from measured ones on average."}, "notes": ["Charges from +3 to +1 were calculated, in a supercell of 48 atoms whose images lie 10.9 Å apart. There, at one mean-value k-point, away from Γ, VASP relaxed five defect structures with PBEsol, and then, with r²SCAN+rVV10, the best at each charge that the defect held. A relaxation stops, often at its first step in the second functional, once it is predicted to gain under 4 meV more in the first or 8 meV in the second, and that gain is counted. One that runs out of steps may have up to 50 meV left. The size correction (after Kumagai and Oba) uses a static permittivity of 9.8 to 15.9 by axis.", "A shallow level's depth isn't the hybrid's own, since the model takes its mass and permittivity from the study in r²SCAN."], "caution": "Some of these results are doubtful; see the notes after them.", "values": {"host_band_gap_eV": 0.65, "stable_charges": [2, 1, 0], "further_charges_may_be_stable": true, "transition_levels": [{"charges": "+2/+1", "above_valence_band_eV": 0.12, "below_conduction_band_eV": 0.53}, {"charges": "+1/0", "above_valence_band_eV": 0.63, "below_conduction_band_eV": 0.02, "kind": "shallow donor"}]}, "structure": {"cell": {"a": 6.306, "c": 11.124}, "sites": [["Rb", "2b", 0, 0, 0.25], ["Rb", "4f", "1/3", "2/3", 0.5837], ["Sb", "2c", "1/3", "2/3", 0.25]], "relaxed_in": "r²SCAN+rVV10", "starting_structure": "a calculated one from the Materials Project"}, "ground_state": {"method": "r²SCAN+rVV10", "program": "our DFT code", "energy_above_hull_meV_per_atom": 0, "magnetic_order": "none"}, "notes_on_the_results": {"notes": ["VASP then ran HSE06 on three of the defect's structures and on the perfect cell, with the atoms held. Those are the states that were stable in r²SCAN or might become so, and the hybrid hasn't tested any other charge. The valence-band top is the perfect cell's highest level, moved by r²SCAN's step from its k-point to the true top, and the gap of 0.6 eV is HSE06's by our DFT code. These values leave out spin–orbit coupling, which narrows the ground state's gap by 0.03 eV.", "As the Fermi level rises through the gap, the defect's charge goes from +2 to +1, then 0. (+2/+1) lies 0.12 eV above the valence-band top and 0.53 eV below the conduction-band bottom. (+1/0) is shallow: no supercell had that charge, and a hydrogen-like model with a calculated band mass of 0.17 free-electron masses binds it by roughly 0.017 eV. No negative state was found to be stable in the gap.", "Counting from the valence-band top, the study from r²SCAN+rVV10's energies, in the same gap, has (+2/+1) at 0.21 eV; (+1/0) shallow, about 0.017 eV from the conduction-band bottom by a hydrogen-like model.", "At a charge of +2, with one unpaired electron, its 11 nearest Rb (at first 3.64 to 4.08 Å away) move by up to 0.5 Å outwards and 0.2 Å inwards. At a charge of +1, its 11 nearest Rb (at first 3.64 to 4.08 Å away) move by up to 0.4 Å outwards and 0.3 Å inwards.", "No run was made at a charge of 0, so a deeper state there isn't ruled out. No run was made at a negative charge, since the search stops where PBEsol shows no level of the defect's own for more electrons, so such a state isn't ruled out. That near the valence-band top, and at so high a charge, (+2/+1) may not lie in the gap at all, given the error of the correction for the cell's size.", "Another form of this crystal is 3 meV per atom lower, so this one may be unstable to a distortion that this supercell can't hold.", "The remaining notes are on the crystal's structure and ground state.", "In r²SCAN+rVV10, a gap as narrow as this crystal's is often half the real one, or less."]}, "run_times": {"this_property": ["Our DFT code, r²SCAN single point, 2 runs (8 atoms): 7 s (32 k-points) and 16 s (144 k-points) on 4 vCPUs (AMD EPYC).", "Our DFT code, r²SCAN single point with band energies, 2 runs (8 atoms, 75 k-points): 15 s (bands at 39 k-points) and 23 s (bands at 56 k-points) on 4 vCPUs (AMD EPYC).", "Our DFT code, HSE06 single point with band energies (8 atoms, 75 k-points, bands at 3 k-points): 1.8 min on 16 vCPUs (AMD EPYC).", "Our DFT code, r²SCAN single point with band energies (8 atoms, 75 k-points, bands at 4 k-points): 8 s on 4 vCPUs (AMD EPYC).", "Our DFT code, r²SCAN DFPT Γ-point phonons, permittivity and Born charges with their ground state (8 atoms, 144 k-points, further k-points of its own for the field's response): 70 s on 16 vCPUs (AMD EPYC).", "Our DFT code, r²SCAN DFPT Γ-point phonons with their ground state (8 atoms, 600 k-points): 84 s on 16 vCPUs (AMD EPYC).", "pydefect, finite-size charge corrections, 11 runs: 2 to 4 s each on 4 vCPUs (Intel Xeon), summing to 25 s.", "Its runs, timed or not, include those on the perfect crystal, and the semilocal search for the defect's structures."]}}